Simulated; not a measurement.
{"subject": "2H-MoS₂ with Zr on 2% of the Mo sites (3.7×10²⁰ cm⁻³)", "series": ["Dopants on 2% of the Mo sites of 2H-MoS₂ (3.7×10²⁰ cm⁻³)", "Zr on Mo in 2H-MoS₂"], "host": {"name": "2H-MoS₂", "space_group": "P6_3/mmc", "conventional_vectors_ang": {"a": [3.173, 0.0, 0.0], "b": [-1.587, 2.748, 0.0], "c": [0.0, 0.0, 12.436]}, "about": "Its lattice was relaxed beforehand in our DFT code, with r²SCAN+rVV10. It's the bulk layered crystal, and not a monolayer. Where the cell has several layers, only one holds a dopant.", "conduction_edge_at": "0.53 of the way from Γ to K", "valence_edge_at": "Γ"}, "cell": {"about": "One neutral dopant in a periodic cell with the undoped lattice, so the dopants form an ordered array, all of them substitutional, with no pairs, clusters or compensating defects. It doesn't show whether so much can be dissolved, or how much of it would be active in a real sample. In particular, one neutral dopant can't form a negative DX centre by taking another's electron.", "formula": "Mo49S100Zr", "nearest_dopants_apart_ang": 12.4, "vectors_ang": [[0.0, 0.0, -12.436], [7.933, -13.74, 0.0], [-7.933, -13.74, 0.0]]}, "structure": {"method": "r²SCAN+rVV10 in VASP 6.6.1 (our patched build), on a k-mesh of 3×3×3, through Γ, with our own optimiser. PBEsol first relaxed 6 starts with no symmetry in a cell of 72 atoms: the dopant on its site, with its neighbours moved out or in, with a bond broken in either of two ways, and shaken. r²SCAN+rVV10 then relaxed the lowest few there, each with the symmetry that it nearly had, and the best once more with no symmetry and a bond stretched. The lowest, and up to three others that might be lower at this concentration, were then relaxed in this cell. A form with less symmetry is taken only if it's lower by about 0.03 eV. In r²SCAN+rVV10, a dopant whose valence differs from the replaced atom's began with a moment, and unless one is given lost it, or was lower without it. A hybrid's own relaxation, which wasn't run, might trap a carrier that this leaves free.", "site": "Mo site, beside 6 S", "point_group": "-6m2", "keeps_the_site's_symmetry": true, "dopant's_move_ang": 0.0, "bonds_ang": ["S 2.511", "S 2.511", "S 2.511", "S 2.511", "S 2.511", "S 2.511"], "the_replaced_atom's_bonds_ang": ["S 2.405", "S 2.405", "S 2.405", "S 2.405", "S 2.405", "S 2.405"], "atoms_near_the_dopant_ang": ["Zr 0.000 0.000 0.000", "S 0.000 1.951 1.581", "S 0.000 1.951 -1.581", "S -1.690 -0.976 1.581", "S -1.690 -0.976 -1.581", "S 1.690 -0.976 1.581", "S 1.690 -0.976 -1.581", "Mo -1.635 -2.786 0.000", "Mo 1.595 2.809 0.000", "Mo 1.635 -2.786 0.000", "Mo 3.230 -0.023 0.000", "Mo -1.595 2.809 0.000", "Mo -3.230 -0.023 0.000", "S 0.000 -3.660 1.543", "S 0.000 -3.660 -1.543", "S 3.170 1.830 1.543", "S 3.170 1.830 -1.543", "S -3.170 1.830 1.543", "S -3.170 1.830 -1.543"]}, "lattice_strain": {"method": "r²SCAN+rVV10 in VASP 6.6.1 (our patched build): the doped cell's stress, less the undoped cell's and corrected for the plane waves' cutoff and the forces left on its atoms, over the host's stiffness. This is the strain that would free the cell, to first order, averaged over the dopant's orientations. It includes the free carriers' own effect. The bands below are at the undoped lattice, and the gap's further change is the undoped host's under this strain, in r²SCAN+rVV10.", "known_error": "Against measured lattices, for 17 dopants in Si, Ge, diamond, GaAs, GaSb and two oxides, the median error in the strain over the dopants' density was 0.25 Å³, or 9%, with every sign right, which passed our check. In those oxides, Nb's in SrTiO₃ was 1% too large, and Sn's in In₂O₃ 37% too small. It has no layered host.", "mean_linear_strain_percent": 0.019, "by_axis_percent": {"across c": 0.355, "along c": -0.653}, "linear_strain_over_the_dopants'_density_ang3": 0.52, "gap's_further_change_eV": -0.041}, "bands": {"method": "Each method is a self-consistent run in VASP 6.6.1 (our patched build) on the structure above, with a Gaussian smearing of 0.08 eV and no spin–orbit coupling. Our own script unfolds its orbitals by projecting them on the host's Bloch states. A doped cell's band edge is where most of the weight of the host's edge state has gone, so the dopant's own states may lie in the gap beyond it. Where the dopant splits degenerate states, an edge or valley is the mean of those that fold onto one k-point of the cell. Changes are from the same cell with no dopant, and an edge's own shift is against the mean potential at the cores of the host's atoms beyond the dopant's neighbours. A share on an atom is that of the weight within all the atoms' spheres. Carriers count as free where over half of their orbital (or 35%, if that gives a whole number of them) lies on the host's few states nearest the edge, or nearly all on its nearest dozen, and the edge itself holds some. Two filled orbitals that share one such state evenly count as one. The plane waves reach 330 eV, with the PAW files Mo_sv, S_GW and Zr_sv.", "known_error": "Which of a dopant's carriers are bound, and its own levels, weren't checked against measurements, and one dopant in a cell can't be a mixture of charge states. Mo on 6.25% of In₂O₃'s In sites has no free electrons here in HSE06, though measured Mo-doped films have 2 to 5×10²⁰ cm⁻³. In our tests on F in ZnO and Al in Si, a cutoff of 620 eV with finer grids moved the meta-GGAs' change of gap, Fermi level and mass by at most 1%. For Al in 54 atoms of Si, a finer k-mesh moved HSE06's by 3%, 1% and under 1%. The array's shape matters. For 147 dopants in two shapes of cell, scaled to one concentration, r²SCAN's change of gap differed by a median of 0.012 eV (28% of it), and for one in ten by over 0.04 eV, or more than its own size.", "r²SCAN, a meta-GGA": {"k_mesh": "3×3×3, through Γ", "spin": "It was run without spin.", "outcome": "The dopant mixes so strongly with the host's valence band that its holes are neither clearly free nor clearly bound, so they are given no number, Fermi level or mass.", "undoped_gap_eV": 1.03, "gap_change_eV": -0.061, "conduction_edge": {"shift_eV": 0.022, "weight_kept_percent": 97, "on_the_dopant_percent": 0.1, "split_between": [{"shift_eV": 0.014, "weight_percent": 82}, {"shift_eV": 0.066, "weight_percent": 15}]}, "valence_edge": {"shift_eV": 0.083, "weight_kept_percent": 87, "on_the_dopant_percent": 2.5, "split_between": [{"shift_eV": -0.438, "weight_percent": 11}, {"shift_eV": 0.083, "weight_percent": 87}]}, "gap_between_the_cell's_filled_and_empty_bands_at_the_k_points_run_eV": 0.167, "next_valleys": [{"band": "conduction", "at": "K", "from_the_edge_when_undoped_eV": 0.064, "change_eV": 0.007}]}, "TASK, a meta-GGA made for band gaps": {"k_mesh": "3×3×3, through Γ", "spin": "It was run without spin.", "outcome": "The dopant mixes so strongly with the host's valence band that its holes are neither clearly free nor clearly bound, so they are given no number, Fermi level or mass.", "undoped_gap_eV": 1.226, "gap_change_eV": -0.077, "conduction_edge": {"shift_eV": 0.019, "weight_kept_percent": 97, "on_the_dopant_percent": 0.1, "split_between": [{"shift_eV": 0.011, "weight_percent": 81}, {"shift_eV": 0.063, "weight_percent": 14}]}, "valence_edge": {"shift_eV": 0.096, "weight_kept_percent": 85, "on_the_dopant_percent": 2.7, "split_between": [{"shift_eV": -0.427, "weight_percent": 13}, {"shift_eV": 0.096, "weight_percent": 85}]}, "gap_between_the_cell's_filled_and_empty_bands_at_the_k_points_run_eV": 0.195, "next_valleys": [{"band": "conduction", "at": "K", "from_the_edge_when_undoped_eV": -0.072, "change_eV": 0.015}], "notes": ["In this method the undoped conduction band has another state 0.07 eV further into the gap than the edge that is followed, and so a narrower gap than is given."]}, "LAK, a meta-GGA made for gaps and bonding": {"k_mesh": "3×3×3, through Γ", "spin": "It was run without spin.", "outcome": "The dopant mixes so strongly with the host's valence band that its holes are neither clearly free nor clearly bound, so they are given no number, Fermi level or mass.", "undoped_gap_eV": 1.08, "gap_change_eV": -0.067, "conduction_edge": {"shift_eV": 0.023, "weight_kept_percent": 97, "on_the_dopant_percent": 0.1, "split_between": [{"shift_eV": 0.014, "weight_percent": 82}, {"shift_eV": 0.067, "weight_percent": 15}]}, "valence_edge": {"shift_eV": 0.089, "weight_kept_percent": 86, "on_the_dopant_percent": 2.6, "split_between": [{"shift_eV": -0.423, "weight_percent": 12}, {"shift_eV": 0.089, "weight_percent": 86}]}, "gap_between_the_cell's_filled_and_empty_bands_at_the_k_points_run_eV": 0.175, "next_valleys": [{"band": "conduction", "at": "K", "from_the_edge_when_undoped_eV": 0.038, "change_eV": 0.009}]}, "no_result": {"HSE06": "It wasn't run in this cell."}, "agreement": "At the undoped lattice the gap narrows in r²SCAN, TASK and LAK."}, "run_times": ["PBEsol relaxation of a doped cell in VASP, 6 runs (72 atoms): 435 to 981 s each on 16 vCPUs (AMD EPYC, Intel Xeon).", "r²SCAN+rVV10 relaxation of a doped cell in VASP, 3 runs (72 to 150 atoms): 1,055 to 4,055 s each on 32 vCPUs (AMD EPYC, Intel Xeon).", "r²SCAN bands of the doped cell in VASP (150 atoms): 3,287 s on 32 vCPUs (Intel Xeon).", "r²SCAN bands of the undoped cell in VASP (150 atoms): 2,904 s on 32 vCPUs (AMD EPYC).", "r²SCAN bands of the undoped cell with carriers in a uniform background in VASP (150 atoms): 2,109 s on 32 vCPUs (AMD EPYC).", "TASK bands of the doped cell in VASP (150 atoms): 2,043 s on 32 vCPUs (AMD EPYC).", "TASK bands of the undoped cell in VASP (150 atoms): 1,947 s on 32 vCPUs (AMD EPYC).", "TASK bands of the undoped cell with carriers in a uniform background in VASP (150 atoms): 2,442 s on 32 vCPUs (AMD EPYC).", "LAK bands of the doped cell in VASP (150 atoms): 2,069 s on 32 vCPUs (AMD EPYC).", "LAK bands of the undoped cell in VASP (150 atoms): 1,979 s on 32 vCPUs (AMD EPYC).", "LAK bands of the undoped cell with carriers in a uniform background in VASP (150 atoms): 1,803 s on 32 vCPUs (AMD EPYC).", "r²SCAN+rVV10 stress of the doped cell in VASP (150 atoms): 2,770 s on 32 vCPUs (AMD EPYC).", "r²SCAN+rVV10 stress of the undoped cell in VASP (150 atoms): 3,238 s on 32 vCPUs (AMD EPYC)."]}